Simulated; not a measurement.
{"series": "Exchange of hydroxide, oxide or water for H₃PO₄, to give Ta(V) with 1 × phosphate, at a net charge of q", "what_changes": "the net charge q, by protons", "about": "These values are gathered from the members' own records, and the series may have further members that aren't given here. A pair of members is compared in the methods that have both. The methods disagree on it if two put it in opposite orders, each by more than any stated margin, and it's otherwise too close to tell if one is within that margin. Signs are counted likewise. A percentage is null where the mean size is within the margin. Agreement between methods doesn't show that they're right.", "quantities": [{"quantity": "log₁₀ K of exchange, with 12 outer waters", "methods_and_checks": ["Single points in def2-TZVPD and SMD water, with any CCSD(T) in a local approximation (DLPNO) and near its basis limit, on B3LYP-D4's structures and vibrations of the lowest forms that a learned potential proposed, at 25 °C. Any CCSD(T) has ωB97M-V's outer waters. All methods share their arrangements, which scatter by about 6 kJ/mol a solute, so small differences between members may be chance. We found too few measured constants of this sort to check it. As a rough guide, this is the check of our binding constants. Against 553 binding constants that were measured, or follow from measured constants, ωB97M-V's values with 12 outer waters were 2.5 powers of ten off on average (50% of their mean size), with a mean error of +1.8.", "The local approximation can err more for a metal's oxo ions than for other species. On seven such reactions it was within 0.04 eV of canonical CCSD(T) for four, and off by 1.0, 2.2 and 2.3 powers of ten for the rest, the last being for HMnO₄'s pKa with no outer waters, which it puts at −2.0 against the canonical −4.3 (about 50% off)."], "members": [{"member": "q = 0", "note": "[TaO(OH)₃(H₂O)₂] + H₃PO₄ ⇌ [Ta(HPO₄)(OH)₃(H₂O)₂] + H₂O.", "ωB97M-V": 5.8, "PBE0-D3(BJ)": 5.8, "r²SCAN-D4": 4.6}, {"member": "q = −1", "note": "[TaO(OH)₄(H₂O)]⁻ + H₃PO₄ ⇌ [Ta(HPO₄)(OH)₄(H₂O)]⁻ + H₂O.", "ωB97M-V": 6.2, "PBE0-D3(BJ)": 6.1, "r²SCAN-D4": 4.7}]}, {"quantity": "log₁₀ K of exchange, with no outer waters", "methods_and_checks": ["Single points in def2-TZVPD and SMD water, with any CCSD(T) in a local approximation (DLPNO) and near its basis limit, on B3LYP-D4's structures and vibrations of the lowest forms that a learned potential proposed, at 25 °C. Each species' form was chosen by ωB97M-V, allowing for outer waters, and so needn't be its lowest without them, or in another method. We found too few measured constants of this sort to check it. As a rough guide, this is the check of our binding constants. Against 553 binding constants that were measured, or follow from measured constants, ωB97M-V's values with no outer waters were 9.3 powers of ten off on average (185% of their mean size), with a mean error of +9.3.", "The local approximation can err more for a metal's oxo ions than for other species. On seven such reactions it was within 0.04 eV of canonical CCSD(T) for four, and off by 1.0, 2.2 and 2.3 powers of ten for the rest, the last being for HMnO₄'s pKa with no outer waters, which it puts at −2.0 against the canonical −4.3 (about 50% off)."], "members": [{"member": "q = 0", "note": "[TaO(OH)₃(H₂O)₂] + H₃PO₄ ⇌ [Ta(HPO₄)(OH)₃(H₂O)₂] + H₂O.", "ωB97M-V": 8.0, "PBE0-D3(BJ)": 8.8, "r²SCAN-D4": 8.7, "LC-ωPBE-D3(BJ)": 9.2}, {"member": "q = −1", "note": "[TaO(OH)₄(H₂O)]⁻ + H₃PO₄ ⇌ [Ta(HPO₄)(OH)₄(H₂O)]⁻ + H₂O.", "ωB97M-V": 12.7, "PBE0-D3(BJ)": 13.6, "r²SCAN-D4": 13.7, "LC-ωPBE-D3(BJ)": 13.9}]}, {"quantity": "the product's shortest bond from the centre to that ligand, in Å", "methods_and_checks": ["B3LYP-D4 in C-PCM water, with no outer waters. Each species' form was chosen by ωB97M-V, allowing for outer waters, and so needn't be its lowest without them, or in another method."], "members": [{"member": "q = 0", "note": "In [Ta(HPO₄)(OH)₃(H₂O)₂].", "B3LYP-D4": 1.972}, {"member": "q = −1", "note": "In [Ta(HPO₄)(OH)₄(H₂O)]⁻.", "B3LYP-D4": 2.006}]}]}